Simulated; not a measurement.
{"step": "SiClI* → SiCl* + I*", "face": "NiSi(111)", "about": "Part of a network of reactions for the thermal atomic layer deposition of NiSi on itself. The slab was cut from the crystal at rev-vdW-DF2's lattice (a = 5.156, b = 3.364, c = 5.600 Å), and is 8.2 Å thick, with its lowest 57% of atoms held and Ni and Si outermost. In rev-vdW-DF2 it had the lowest surface energy, by only 1 to 3%, of 39 endings of 9 low-index faces that aren't polar, each in its smallest cell, at chemical potentials midway between those of the film's equilibria with its two neighbouring solids. In rev-vdW-DF2's tests of this slab with Cl, CO and an adatom, a finer k-mesh than the energies' moved an energy of adsorption by up to 0.01 eV (0.8%), a wider cell (where the site was the same) by 0.009 eV (0.7%), and more held layers by 0.03 eV (2.3%), where the percentages are of those energies' mean size.", "method": "Plane-wave PAW DFT in our DFT code. rev-vdW-DF2 made the structures and vibrations, from starts that learned potentials proposed, and r²SCAN+rVV10, optB88-vdW and RPBE are single points on those structures. optB88-vdW is close kin to rev-vdW-DF2, so their agreement shows little, and RPBE has no dispersion, so it binds large fragments too weakly. A star marks what is adsorbed. Each fragment is alone in its cell on a clean face, where a film that grows is crowded and rough. Energies are electronic, with no zero-point energy unless they say so. The slab is Ni42Si48, with its lowest 51 atoms held, in a cell of 1.16 nm² by 25 Å, with a dipole correction. Its k-mesh is 2×2 shifted for structures and 3×3 shifted for energies, which are extrapolated from a Gaussian smearing of 0.2 eV. Each energy had a search for lower electronic states. rev-vdW-DF2's also tested for a magnet, and the other methods have spin only where it found one. Wavenumbers are with the slab held still, so by the reduced mass the stretch of a bond to one of its atoms is too low, by up to about half where that atom is much the lighter. Reactants and products are each at their lowest found, and apart, from runs that aren't among those timed here. Atoms count as bonded within 1.22 times the sum of their covalent radii plus 0.1 Å, and hollows of different stacking aren't told apart.", "search": "The learned potential PET-MAD began 18 scans and 40 guesses with the bonds half made, and refined the lowest, which it also tried at 24 other places. Another learned potential climbed from 32 copies of the lowest tops. DFT tried 2 of the lowest paths, and a lower one may exist. Moves between sites and conformers are taken to be faster than the step. One calculator jumped between all these structures, which is the likely cause of any warning on its trajectory's energy.", "known_errors": ["Against 15 barriers of small molecules on Ru, Rh, Ir and NiAl, derived from measurements (three are those of functionals that match molecular beams, one of them RPBE), the mean absolute error was 0.41 eV (46% of the mean size) in rev-vdW-DF2, 0.50 (55%) in r²SCAN+rVV10, 0.35 (39%) in optB88-vdW and 0.16 (18%) in RPBE. On average rev-vdW-DF2 put the 7 from the gas 0.56 eV (77%) too low, the 5 splittings on the surface 0.29 eV (31%) too low and the 3 recombinations 0.28 eV (22%) too high. In rev-vdW-DF2, 29 differences between them of over 0.2 eV (0.87 on average) were 58% off, and 86% had the right sign. So rev-vdW-DF2 missed our pass mark (0.2 eV and 25%, with differences under 50% off and 85% right in sign). RPBE met it. Trends between faces are barely tested. No measured case had a halogen, a precursor or a large ligand, or was on Mo or a silicide.", "A random 162 steps were searched again on PET-MAD alone, about three times as hard and from another seed. In rev-vdW-DF2 its top was over 0.1 eV lower (about 14% of a typical barrier) in 24, and that much higher in 11. Only 10 of the lower ones were converged saddles that lead to the products, and those were at most 0.5 eV lower.", "As a test of the program alone, VASP made r²SCAN+rVV10 single points on the same structures for 1099 steps of smaller fragments without spin. Its barriers differed from our DFT code's by a mean 0.004 eV (0.6% of their mean size), and by at most 0.03."], "outcome": "The top is a saddle that was converged on DFT's forces, with a negative curvature along its mode. DFT relaxations from its two sides gave the structures before and after it. Those could stop at 0.05 eV/Å, so either may be a shelf and no true minimum. The Si–I distance is already 3.36 Å in the minimum before this saddle, as such a bond is stretched in the reactant too.", "top_above_the_reactants_eV": {"rev-vdW-DF2": 0.03, "r²SCAN+rVV10": 0.01, "optB88-vdW": 0.04, "RPBE": 0.03, "range": "0.03 eV, of values near zero (0.03 eV without RPBE)"}, "reaction_energy_eV": {"rev-vdW-DF2": -0.78, "r²SCAN+rVV10": -0.8, "optB88-vdW": -0.78, "RPBE": -0.9, "range": "0.12 eV, 15% of their mean size (0.02 eV without RPBE)", "signs": "agree"}, "rates": {"about": "By transition-state theory, at kT/h over the highest in free energy of the top and the two sides, with no tunnelling, diffusion or count of equivalent paths. Where two fragments meet, a constant is per site, and is to be multiplied by both coverages. The adsorbate's atoms vibrate harmonically on a rigid slab, with imaginary modes and those under 50 cm⁻¹ raised to that, which understates the entropy of what is loosely bound.", "°C": [200, 300, 400], "forward": {"rev-vdW-DF2_zero_point_change_to_the_top_eV": 0.0, "rev-vdW-DF2_prefactor_over_the_top_at_300_°C_per_s": "1.3e+12", "log10_rate_constant_per_s": {"rev-vdW-DF2": [11.8, 11.9, 11.9], "r²SCAN+rVV10": [12.0, 12.0, 12.1], "optB88-vdW": [11.7, 11.8, 11.8], "RPBE": [11.9, 11.9, 11.9], "range": [0.3, 0.2, 0.3], "range_without_RPBE": [0.3, 0.2, 0.3]}}, "backward": {"rev-vdW-DF2_zero_point_change_to_the_top_eV": 0.0, "rev-vdW-DF2_prefactor_over_the_top_at_300_°C_per_s": "1.5e+12", "log10_rate_constant_per_s": {"rev-vdW-DF2": [3.5, 5.1, 6.1], "r²SCAN+rVV10": [3.6, 5.1, 6.2], "optB88-vdW": [3.5, 5.0, 6.1], "RPBE": [2.3, 4.1, 5.3], "range": [1.3, 1.0, 0.9], "range_without_RPBE": [0.1, 0.1, 0.1]}}}, "in_rev-vdW-DF2": {"apart": {"SiClI*": "Si to 1 Ni and 3 Si; I to 1 Si", "I*": "I to 1 Si", "SiCl*": "Si to 2 Ni and 3 Si"}, "along_the_path": {"before": {"eV_against_the_top_on_the_structures_mesh": -0.02, "parting_Si2–I3_Å": 3.36, "bonded": "Si to 1 Ni and 3 Si; I to 1 Si"}, "top": {"eV_against_the_top_on_the_structures_mesh": 0.0, "parting_Si2–I3_Å": 3.83, "bonded": "Si to 1 Ni and 3 Si; I to 1 Si"}, "after": {"eV_against_the_top_on_the_structures_mesh": 0.0, "parting_Si2–I3_Å": 3.98, "bonded": "Si to 1 Ni and 3 Si; I to 1 Ni and 1 Si"}}, "at_the_top": {"bonds_to_the_slab_Å": {"Si2–Ni(s)": [2.22], "Si2–Si(s)": [2.35, 2.44, 2.85], "I3–Si(s)": [2.53]}, "own_bonds_Å": {"Cl1–Si2": 2.08}, "bader_charge_e": -0.31, "bader_charges_e": {"Cl1": -0.73, "Si2": 0.8, "I3": -0.38}, "work_function_eV": {"clean": 4.92, "with_it": 4.97}, "d_band_centre_of_the_bonded_atoms_when_clean_eV": -2.02, "largest_move_of_a_slab_atom_Å": 0.9, "wavenumbers_cm-1": "10 42 67 80 130 140 206 338 522", "structure_Å": "Cl1 0.00 0.00 3.03; Si2 0.16 -0.16 0.96; I3 3.24 -1.94 2.38; Si(s) 1.07 1.64 -0.24; Si(s) 0.08 -2.33 -0.16; Ni(s) -1.61 -0.62 -0.29; Si(s) -1.71 1.61 -0.27; Si(s) 3.37 -1.33 -0.07"}}, "doubts": ["Some of these results are doubtful; see the notes after them."], "notes_on_the_results": {"doubts": ["SiClI* moves an atom of the slab by 0.89 Å, so it doesn't simply lie on the face as that was cut.", "On a rigid slab the saddle has no imaginary mode, so its lowest one is left out of the rates.", "The top moves an atom of the slab by 0.9 Å, so it doesn't simply lie on the face as that was cut."]}, "run_times": ["a search for a fragment's poses with the learned potential PET-MAD (93 atoms): 359 s on 16 vCPUs (Intel Xeon).", "a search for a step's saddles with the learned potential PET-MAD (93 atoms): 1,127 s on 16 vCPUs (Intel Xeon).", "rev-vdW-DF2 search for a saddle and its ends in our DFT code, with the learned potential PET-MAD choosing the steps, 4 runs (93 atoms): 246 to 3,732 s each on 16 vCPUs (AMD EPYC, Intel Xeon).", "rev-vdW-DF2 relaxation of a slab in our DFT code (90 atoms): 40 s on 16 vCPUs (AMD EPYC).", "rev-vdW-DF2 single point on a slab in our DFT code, with a search for lower electronic states, 3 runs (90 to 93 atoms): 27 to 1,099 s each on 16 vCPUs (AMD EPYC, Intel Xeon).", "r²SCAN+rVV10 single point on a slab in our DFT code, with a search for lower electronic states, 2 runs (90 to 93 atoms): 126 to 516 s each on 16 vCPUs (AMD EPYC, Intel Xeon).", "optB88-vdW single point on a slab in our DFT code, with a search for lower electronic states, 2 runs (90 to 93 atoms): 44 to 60 s each on 16 vCPUs (AMD EPYC).", "RPBE single point on a slab in our DFT code, with a search for lower electronic states, 2 runs (90 to 93 atoms): 29 to 40 s each on 16 vCPUs (AMD EPYC).", "searches for saddles and their ends with a learned potential, and not DFT (93 atoms): 16 s on one shared H100.", "rev-vdW-DF2 force constants of an adsorbate by finite differences in our DFT code (93 atoms): 234 s on 16 vCPUs (AMD EPYC)."]}